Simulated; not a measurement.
{"title": "A matched pair for the selective deposition of Mo: Mo(CO)₆, with SiMe₂(NMe₂)₂ as the inhibitor, on TiN(100) and on Al₂O₃", "precursor": "Mo(CO)₆ [hexacarbonylmolybdenum]", "inhibitor": "SiMe₂(NMe₂)₂ [bis(dimethylamino)dimethylsilane]", "co-reactant": "H₂ [hydrogen]", "series": ["Selective deposition: each precursor, after SiMe₂(NMe₂)₂ [bis(dimethylamino)dimethylsilane], on two surfaces. The first is bare TiN(100), and the second is amorphous Al₂O₃ with 7.2 OH per nm²", "Selective deposition: Mo(CO)₆ [hexacarbonylmolybdenum], after each inhibitor, on two surfaces. The first is bare TiN(100), and the second is amorphous Al₂O₃ with 7.2 OH per nm²"], "method": "Plane-wave PAW DFT, on periodic slabs. Learned potentials quenched any glass and proposed the poses and paths, and r²SCAN+rVV10 refined the lowest, so it gives the structures, bond lengths and charges. The other functionals' energies are single points on those structures, with hybrids only where the slab has a gap. A lower pose or path may exist, and only a few sorts of first reaction were searched. On a layer those were up to three sorts at what is left of the surface, and one attack on the inhibitor.", "known_errors": "Such calculations failed our test of whether they predict a measured selectivity. A kinetic rule, which we fixed beforehand, turned their energies into a call of growth on one surface, on the other, or with no selectivity. It was right for 22 of 50 published cases (44%), where always saying “no selectivity” is right for 25. Of the 25 selective cases it got 6 and had 3 backwards, and it called 9 of the other 25 selective. Where all the functionals agreed it was right for 19 of 38. On 24 further cases it got 11, as does that same guess. This tests the slabs, the energies and that rule together, and says nothing of any one energy's accuracy. The simpler comparisons of rates that are given here weren't tested themselves, and neither they nor the methods' agreement should be read as a forecast of whether or where a film grows. Each surface is one small, ideal patch, which is taken to stay as it is. A rate is that of the most reactive site that was found, however scarce, so a face with few such sites can seem as reactive as one with many. Steps, grain boundaries, dirt, later reactions, the precursor's decomposition in the gas and the growth of nuclei are left out, so a ratio of first steps' rates isn't a film's selectivity. This method's transition states missed our check against measurements: r²SCAN+rVV10 put 18 of 19, mostly of small molecules on silicon and metals, lower against the gas than experiments do, and was off by 0.38 eV on average (76% of their mean size, or 3.7 decades in a rate at 250 °C), and rev-vdW-DF2 by 0.30 eV (59%). A second check judged r²SCAN+rVV10's mean errors by pass marks that we fixed beforehand. Its measurements are mostly of small molecules, and its desorptions mostly of weakly bound ones, near 200 K. The 55 free-energy barriers to desorption from metals were 22% off, mostly too high, which passes, but is no better than guessing one value for all (rev-vdW-DF2 was 30% off, mostly too low, and misses). Without Au and Ag r²SCAN+rVV10's error is 32%, which would miss. The 31 on bare oxides and graphite were 18% off, which passes (rev-vdW-DF2 was 29% off, and misses). The 20 prefactors of desorption were 1.5 decades off, mostly too high, which only just passes, but is no better than guessing one value for all. The 16 free-energy barriers to a first reaction on metals were 26% off, mostly too low, which misses (rev-vdW-DF2 was 26% off, mostly too low, and misses). The 14 free-energy barriers to a layer's decomposition on metals were 51% off, mostly too high, which misses, and is no better than guessing one value for all (rev-vdW-DF2 was 50% off, and misses). The worst was four times too high, in a perfect layer that left its fragments no free site, and 3 more layers gave no value. The 10 chances that a precursor reacts at a collision were 4.2 decades off, too high in 8, which misses, and is no better than guessing one value for all (rev-vdW-DF2 was 4.0 decades off, too high in 8, and misses). About half of those references are our estimates from the dose that saturates a face, whereas the calculation is for its best site. The 12 chances that H₂ or CH₄ reacts at a collision with a metal were 1.6 decades off, too high in 12, which passes (rev-vdW-DF2 was 1.0 decades off, too high in 10, and passes). The 43 full layers' densities were 27% off, which misses. On metals the outcome was right for 42 of 43 molecules that react on heating, and 18 of 27 that leave whole, which misses. Another 5 of its slowest cases hadn't ended. No rate was checked for a precursor of Mo, Ru or Hf, on a native oxide, or for any precursor on a layer. The Al₂O₃ slab isn't in its lowest form. The values here count from the slab as it was prepared, unless they say otherwise.", "definitions": "Energies are electronic ones, in eV, with no zero-point term. A binding energy, a top and a reaction energy count from the surface and the molecule apart, and are negative where they lie lower. A reaction's top is its highest saddle, or what stands in for one, and its products may lie higher still. Its barrier is that top above the whole molecule's bound state, as it's given. No barrier was searched between that state and the gas or a path's start, so the desorption barrier is taken as the binding's size. A reaction's values are those of the site where its path was followed, and its product may lie lower at another. A table of the fastest reaction's rates takes each method's own fastest at each temperature. But on a layer each reaction's way in from the gas was followed too, and gives the top where it's the harder step. A layer's loss counts from the intact layer, with any co-reactant apart. It's that of one of the better-held molecules, so a weaker one may go sooner, and the last ones later. A method that has no value for it is given r²SCAN+rVV10's in the fates. Those and the uptakes are a freshly dosed layer's, before any co-reactant. A star marks what is bound to the surface, and ·H a molecule or ligand that has taken up a hydrogen.", "rates": {"about": "Rates are by transition-state theory, from each named method's energies on r²SCAN+rVV10's structures, with a value for each temperature. The spread is the range of the methods' logarithms. rev-vdW-DF2 and optB88-vdW are close kin, so their agreement shows little. Gases are ideal, with their translation, rigid rotation, symmetry number and spin. Calculated vibrations are r²SCAN+rVV10's harmonic ones, of the whole molecule and of the surface's light atoms that it engages. A small imaginary one counts as real, and any under 50 cm⁻¹ is raised to that. Estimated vibrations come from a rule of ours, which turns a gas's rigid motions into soft vibrations and is fitted to calculated ones, so their prefactors are only typical ones. On 919 calculated states, most of them outside that fit, it misses the free energy's thermal part by 12% on average (about 13-fold in a rate at 280 °C), and by far more with bulky ligands, so it's shifted to match a like calculated state where there is one. For a bulky precursor that is bonded or reacting on an insulator's layer, that shift instead comes from fits of ours to how tightly its structure is held, made on about 4,000 calculated states. With each face left out in turn, they miss those states' thermal part by 5% on average (about threefold in a rate at 250 °C). They're less sure in the most crowded states, and at a top that is no saddle. On a conductor's layer the same fits are used, and are less sure, since they were made on insulators. They're corrected there by half of their mean miss on the clean face, for that precursor or else for others. Every site is taken to cover 0.2 nm², to match the calculated one, to ignore its neighbours and to trap each molecule that strikes it while it's empty. Desorption follows from that by detailed balance. “At once” marks a constant over kT/h, about 10¹³ s⁻¹, where this theory fails and no spread is given. A reaction's rate is how fast an unreacted site is converted for good, if that were its only reaction. A product can fall back until its by-product leaves, or until a further step uses it up, which is assumed to take a second. Only the time that a site spends unreacted is counted, so a rate can exceed that step's. A layer's group that leaves as a molecule counts as lost only once it's in the gas. An H atom that splits off an arriving molecule on a metal is assumed not to return. The rate includes the wait for a molecule, so it can't exceed the collisions, and methods that all reach that limit may still differ on the barrier. Tunnelling, other conformers and a weakly bound molecule's free gliding are left out, so the spread isn't the whole error. These are single steps on an ideal face, and not rates of growth.", "celsius": [150, 250, 350], "pressures_Pa": {"precursor": 10, "inhibitor": 100, "co-reactant": 100}}, "surfaces": {"TiN(100)": {"is": "bare TiN(100)", "work_function_eV": {"r²SCAN+rVV10": 2.79}}, "Al₂O₃": {"is": "amorphous Al₂O₃ with 7.2 OH per nm²", "note": "This is one patch of 1.1 nm² of one glass, whose sites differ from each other and from other patches'.", "slab's_band_edges_from_the_vacuum_eV": {"r²SCAN+rVV10": {"highest_filled": -6.72, "lowest_empty": -2.14}, "HSE06-D3(BJ)": {"highest_filled": -7.6, "lowest_empty": -1.92}}}}, "precursor_on_the_clean_surfaces": {"TiN(100)": {"cell": "1.16 nm², 104 atoms before the gas, 3×3 k-points and 540 eV", "whole_molecule": {"held_by": "2 bonds between its C and the face's Ti and 4 bonds between its O and the face's Ti", "shortest_distances_Å": {"its C to the face's Ti": 2.12, "its O to the face's Ti": 2.11}, "its_most_stretched_bond": "Mo–C, by 9%", "bader_charge_of_the_bound_molecule_e": -1.31, "binding_energy_eV": {"r²SCAN+rVV10": -1.66, "rev-vdW-DF2": -1.1, "optB88-vdW": -1.33, "spread": "0.56 eV (34%)"}, "vibrations": "calculated", "desorption": {"log10_prefactor_per_second_at_250_C": 19.5, "log10_rate_constant_per_second": {"r²SCAN+rVV10": [0.3, 4.0, 6.5], "rev-vdW-DF2": [7.0, 9.4], "optB88-vdW": [4.2, 7.2, 9.1]}}}, "fastest_reaction_by_r²SCAN+rVV10_at_250_C": {"equation": "Mo(CO)₆ → Mo(CO)₅* + CO* (one of its paths)", "doubts": ["Some of these results are doubtful; see the notes after them."], "sort": "scission of its Mo–CO bond", "lengths_at_its_top_Å": {"Mo–C, parting": 2.5}, "bader_charge_of_the_gas's_atoms_at_its_end_e": -1.59, "reaction_energy_eV": {"r²SCAN+rVV10": -2.49, "rev-vdW-DF2": -1.81, "optB88-vdW": -2.11, "spread": "0.68 eV (27%)"}, "vibrations": "calculated", "log10_prefactor_per_second_at_250_C": 13.7, "notes_on_the_results": {"doubts": ["Its saddle is DFT's version of a proposed path's top, and wasn't joined to the reactants and the product, so a higher one may lie on the way.", "Its reaction energy is that of a lower form of the product, to which no way was calculated."]}}, "other_reactions": [{"equation": "Mo(CO)₆ → MoC₆O₆*, with new covalent bonds", "no_result": "DFT followed it, but its top, its product or its rate was unsound, so its values are left out. As calculated it wasn't clearly faster than those that are given, though it might be."}, {"equation": "Mo(CO)₆ → Mo(CO)₅* + CO* (one of its paths)", "doubts": ["Some of these results are doubtful; see the notes after them."], "r²SCAN+rVV10": {"reaction_energy_eV": -2.49}, "notes_on_the_results": {"doubts": ["Its saddle is very loose, or another motion's.", "Its reaction energy is that of a lower form of the product, to which no way was calculated."]}}]}, "Al₂O₃": "It isn't given here."}, "inhibitor_on_the_clean_surfaces": {"TiN(100)": {"cell": "1.16 nm², 104 atoms before the gas, 3×3 k-points and 510 eV", "whole_molecule": {"held_by": "2 bonds between its N and the face's Ti", "shortest_distances_Å": {"its N to the face's Ti": 2.5}, "its_most_stretched_bond": "Si–N, by 4%", "bader_charge_of_the_bound_molecule_e": -0.07, "binding_energy_eV": {"r²SCAN+rVV10": -1.43, "rev-vdW-DF2": -1.17, "optB88-vdW": -1.4, "spread": "0.26 eV (18%)"}, "vibrations": "calculated", "desorption": {"log10_prefactor_per_second_at_250_C": 20.5, "log10_rate_constant_per_second": {"r²SCAN+rVV10": [4.8, 7.8, 9.8], "rev-vdW-DF2": [7.9, 10.3, 11.9], "optB88-vdW": [5.2, 8.2, 10.1], "spread": [3.1, 2.5, 2.1]}}}, "fastest_reaction_by_r²SCAN+rVV10_at_250_C": {"equation": "SiMe₂(NMe₂)₂ → SiMe₂(NMe₂)* + NMe₂*", "doubts": ["Some of these results are doubtful; see the notes after them."], "sort": "scission of its Si–NMe₂ bond", "lengths_at_its_top_Å": {"Si–N, parting": 2.28}, "bader_charge_of_the_gas's_atoms_at_its_end_e": 0.17, "reaction_energy_eV": {"r²SCAN+rVV10": -1.52, "rev-vdW-DF2": -1.19, "optB88-vdW": -1.42, "spread": "0.33 eV (22%)"}, "vibrations": "calculated", "log10_prefactor_per_second_at_250_C": 11.1, "notes_on_the_results": {"doubts": ["Its reaction energy is that of a lower form of the product, to which no way was calculated."]}}, "other_reactions": [{"equation": "SiMe₂(NMe₂)₂ → C₆H₁₇N₂Si* + H*, by C–H scission, with the H going to the face's N", "r²SCAN+rVV10": {"reaction_energy_eV": -0.26}, "notes_on_the_results": {"doubts": ["At 250 °C its product mostly falls back."]}}, {"equation": "SiMe₂(NMe₂)₂ → C₆H₁₇N₂Si* + H*, by C–H scission, on the face's metal atoms", "r²SCAN+rVV10": {"reaction_energy_eV": -1.25}}]}, "Al₂O₃": {"cell": "1.11 nm², 111 atoms before the gas, 1×1 k-points and 540 eV", "whole_molecule": {"held_by": "1 bond between its N and the face's Al and 1 hydrogen bond between its N and the face's H", "shortest_distances_Å": {"its N to the face's Al": 2.14, "its N to the face's H": 1.72}, "its_most_stretched_bond": "Si–N, by 6%", "bader_charge_of_the_bound_molecule_e": 0.06, "binding_energy_eV": {"r²SCAN+rVV10": -1.41, "rev-vdW-DF2": -1.26, "optB88-vdW": -1.57, "HSE06-D3(BJ)": -1.4, "ωB97M-V": -1.52, "spread": "0.31 eV (22%)"}, "vibrations": "calculated", "desorption": {"log10_prefactor_per_second_at_250_C": 21.1, "log10_rate_constant_per_second": {"r²SCAN+rVV10": [6.0, 8.9, 10.8], "rev-vdW-DF2": [7.7, 10.3, 12.0], "optB88-vdW": [4.1, 7.4, 9.6], "HSE06-D3(BJ)": [6.1, 9.0, 10.9], "ωB97M-V": [4.6, 7.8, 9.9], "spread": [3.6, 2.9, 2.4]}}}, "fastest_reaction_by_r²SCAN+rVV10_at_250_C": {"equation": "O–H* + SiMe₂(NMe₂)₂ → O–SiMe₂(NMe₂)* + HNMe₂", "sort": "exchange of its NMe₂ with the face's O–H", "lengths_at_its_top_Å": {"O–H, parting": 1.28, "H–N, forming": 1.19, "Si–O, forming": 2.71}, "desorption_barrier_of_the_by_product_eV": {"r²SCAN+rVV10": 0.49, "rev-vdW-DF2": 0.39, "optB88-vdW": 0.53, "HSE06-D3(BJ)": 0.47, "ωB97M-V": 0.49, "spread": "0.14 eV (29%)"}, "vibrations": "calculated", "log10_prefactor_per_second_at_250_C": 11.7}, "other_reactions": [{"equation": "SiMe₂(NMe₂)₂ → SiMe₂(NMe₂)* + NMe₂*, with one of the face's OH pulled off it and onto the Si in the product's settled form, so that the unit has no bond to the face", "doubts": ["Some of these results are doubtful; see the notes after them."], "r²SCAN+rVV10": {"reaction_energy_eV": -1.44}, "notes_on_the_results": {"doubts": ["One of its bonds parts where no saddle was located, so its saddle is that of another stage.", "Its product is a neutral SiC₄H₁₃NO with no bond to the face, which could desorb. That wasn't calculated, so its rate isn't that of anything's staying, and leaves out any escape before that product falls back.", "Its reaction energy is that of a lower form of the product, to which no way was calculated."]}}]}}, "inhibitor_layers": {"TiN(100)": {"form": "a layer of SiC₄H₁₂N and C₂H₆N from SiMe₂(NMe₂)₂, held by Si–N and N–Ti bonds (SiMe₂(NMe₂)₂ → SiC₄H₁₂N* + C₂H₆N*)", "molecules_in_the_cell": 2, "molecules_per_nm2": 1.1, "height_Å": 4.0, "bonds_to_the_face_of_its_largest_fragment": {"Si–N": {"for_each_molecule": 1.0, "mean_Å": 1.73}, "N–Ti": {"for_each_molecule": 1.0, "mean_Å": 2.36}}, "share_of_the_face_hidden_from_above": 0.72, "widest_opening_from_above_Å": 2.9, "widest_opening_with_one_missing_Å": 9.0, "energy_of_adding_the_first_eV": {"r²SCAN+rVV10": -1.53, "rev-vdW-DF2": -1.19, "optB88-vdW": -1.41, "spread": "0.34 eV (22%)"}, "loss_by_heat": {"equation": "C₄H₁₂NSi* → CH₃* + C₃H₉NSi*", "doubts": ["Only the scission of one of each molecule's Si–C bonds was searched. Its other bonds may part far sooner.", "Some of these results are doubtful; see the notes after them."], "reaction_energy_eV": {"r²SCAN+rVV10": 1.44, "rev-vdW-DF2": 1.49, "optB88-vdW": 1.44, "spread": "0.05 eV (3%)"}, "vibrations": "calculated and estimated", "log10_rate_of_crossing_its_top_per_molecule_per_second": {"r²SCAN+rVV10": [-7.1, -3.3, -0.7], "rev-vdW-DF2": [-7.4, -3.5, -0.9], "optB88-vdW": [-7.6, -3.6, -1.0], "spread": [0.5, 0.3, 0.3]}, "notes_on_the_results": {"doubts": ["By r²SCAN+rVV10 at 250 °C its product mostly falls back, so its rate of crossing is an upper limit on its decomposing by this path.", "In C₄H₁₂NSi* → CH₃* + C₃H₉NSi* nothing was followed to the gas. Its products lie where the path ended, which may be far above their lowest places. So the molecule may decompose nearly as fast as it crosses that top."]}}, "loss_by_H₂": {"equation": "C₄H₁₂NSi* + H₂ → C₄H₁₃NSi + H*", "reaction_energy_with_the_by_product_in_the_gas_eV": {"r²SCAN+rVV10": 2.09, "rev-vdW-DF2": 1.86, "optB88-vdW": 2.05, "spread": "0.23 eV (11%)"}, "vibrations": "calculated", "log10_rate_per_molecule_per_second": {"r²SCAN+rVV10": [-24.6, -19.1, -15.4], "rev-vdW-DF2": [-23.7, -18.4, -14.8], "optB88-vdW": [-23.7, -18.4, -14.8], "spread": [0.9, 0.7, 0.6]}, "notes_on_the_results": {"doubts": ["Bonds other than its own changed too, and the energies include that."]}}}, "Al₂O₃": {"form": "a layer of SiC₄H₁₂N from SiMe₂(NMe₂)₂, held by Si–O bonds, in place of some of the face's H (SiMe₂(NMe₂)₂ + H* → SiC₄H₁₂N* + C₂H₇N)", "molecules_in_the_cell": 2, "molecules_per_nm2": 1.8, "height_Å": 3.6, "bonds_to_the_face": {"Si–O": {"for_each_molecule": 1.0, "mean_Å": 1.65}}, "hydrogen_bonds": {"the face's O–H to its N": {"for_each_molecule": 1.0, "mean_Å": 2.12}}, "share_of_the_face_hidden_from_above": 0.73, "widest_opening_from_above_Å": 3.0, "widest_opening_with_one_missing_Å": 7.0, "face's_protons_left_in_the_cell": {"O–H": 6}, "energy_of_adding_the_first_eV": {"r²SCAN+rVV10": -1.49, "rev-vdW-DF2": -1.36, "optB88-vdW": -1.55, "HSE06-D3(BJ)": -1.55, "ωB97M-V": -1.46, "spread": "0.19 eV (13%)"}, "loss_by_heat": {"equation": "C₄H₁₂NOSi* + H* → C₄H₁₃NOSi", "doubts": ["Some of these results are doubtful; see the notes after them."], "note": "In r²SCAN+rVV10 its top is crossed far faster than this, and the rate is set by the escape of what leaves.", "reaction_energy_with_the_by_product_adsorbed_eV": {"r²SCAN+rVV10": 0.38, "rev-vdW-DF2": 0.32, "optB88-vdW": 0.3, "HSE06-D3(BJ)": 0.41, "ωB97M-V": 0.39, "spread": "0.11 eV (29%)"}, "reaction_energy_with_the_by_product_in_the_gas_eV": {"r²SCAN+rVV10": 1.76, "rev-vdW-DF2": 1.56, "optB88-vdW": 1.81, "HSE06-D3(BJ)": 1.86, "ωB97M-V": 1.78, "spread": "0.30 eV (17%)"}, "vibrations": "calculated", "log10_rate_per_molecule_per_second": {"r²SCAN+rVV10": [-0.3, 3.5, 6.0], "rev-vdW-DF2": [2.1, 5.4, 7.7], "optB88-vdW": [-0.9, 3.0, 5.6], "HSE06-D3(BJ)": [-1.5, 2.5, 5.2], "ωB97M-V": [-0.5, 3.3, 5.9], "spread": [3.6, 2.9, 2.5]}, "notes_on_the_results": {"doubts": ["The layer is crowded, in that its weakest molecule gains 0.3 eV less than a lone one in r²SCAN+rVV10. Any one molecule's loss can relieve that, so a fast loss may only thin the layer."]}}, "loss_by_H₂": {"equation": "C₄H₁₂NOSi* + H₂ → C₄H₁₃NOSi + H*", "doubts": ["Where a top has no imaginary vibration, its softest one is taken as the reaction's.", "Some of these results are doubtful; see the notes after them."], "reaction_energy_with_the_by_product_in_the_gas_eV": {"r²SCAN+rVV10": 2.37, "rev-vdW-DF2": 2.23, "optB88-vdW": 2.53, "HSE06-D3(BJ)": 2.31, "ωB97M-V": 2.36, "spread": "0.30 eV (13%)"}, "vibrations": "calculated", "log10_rate_per_molecule_per_second": {"r²SCAN+rVV10": [-19.6, -15.1, -12.2], "rev-vdW-DF2": [-19.4, -15.1, -12.1], "optB88-vdW": [-20.8, -15.6, -12.5], "HSE06-D3(BJ)": [-18.8, -14.5, -11.6], "ωB97M-V": [-19.1, -14.6, -11.7], "spread": [2.0, 1.1, 0.9]}, "notes_on_the_results": {"doubts": ["Its top has no imaginary vibration among the atoms that were moved, so it's very flat, or needs more of the face to move.", "The layer is crowded, in that its weakest molecule gains 0.3 eV less than a lone one in r²SCAN+rVV10. Any one molecule's loss can relieve that, so a fast loss may only thin the layer."]}}}}, "precursor_on_a_full_layer": {"Al₂O₃": {"note": "These take the layer as given, though r²SCAN+rVV10 doesn't show it to stay at 250 or 350 °C.", "cell": "1.11 nm², with 145 atoms in the slab and its layer, 1×1 k-points and a cutoff of 540 eV", "whole_molecule": {"held_by": "no bond or hydrogen bond, going by distances", "shortest_distances_Å": {"its O to the face's H": 2.35}, "height_of_its_Mo_above_the_undisturbed_layer's_highest_heavy_atom_Å": 1.9, "bader_charge_of_the_bound_molecule_e": -0.03, "binding_energy_eV": {"r²SCAN+rVV10": -0.54, "rev-vdW-DF2": -0.43, "optB88-vdW": -0.71, "HSE06-D3(BJ)": -0.59, "ωB97M-V": -0.58, "spread": "0.28 eV (52%)"}, "vibrations": "estimated", "desorption": {"log10_prefactor_per_second_at_250_C": 16.4, "log10_rate_constant_per_second": {"r²SCAN+rVV10": [11.4, 12.3, 13.0], "rev-vdW-DF2": [12.6, "at once", "at once"], "optB88-vdW": [9.3, 10.7, 11.6], "HSE06-D3(BJ)": [10.7, 11.8, 12.6], "ωB97M-V": [10.8, 11.9, 12.6], "spread": [3.3, null, null]}}}, "fastest_reaction_by_r²SCAN+rVV10_at_250_C": {"equation": "Mo(CO)₆ → Mo(CO)₅* + CO", "sort": "loss of its CO to the gas", "lengths_at_its_top_Å": {"Mo–C, parting": 2.76, "Mo–O, forming": 2.69}, "reaction_energy_with_the_by_product_in_the_gas_eV": {"r²SCAN+rVV10": 0.61, "rev-vdW-DF2": 0.84, "optB88-vdW": 0.51, "HSE06-D3(BJ)": 0.58, "ωB97M-V": 0.43, "spread": "0.41 eV (67%)"}, "desorption_barrier_of_the_by_product_eV": {"r²SCAN+rVV10": 0.24, "rev-vdW-DF2": 0.21, "optB88-vdW": 0.31, "HSE06-D3(BJ)": 0.25, "ωB97M-V": 0.25, "spread": "0.10 eV (42%)"}, "vibrations": "calculated and estimated", "log10_prefactor_per_second_at_250_C": 11.6}, "other_reactions": [{"equation": "[C₄H₁₂NSi]* + Mo(CO)₆ → [C₄H₁₂NSi]Mo(CO)₅* + CO, where the inhibitor's group is in square brackets", "doubts": ["Some of these results are doubtful; see the notes after them."], "r²SCAN+rVV10": {"reaction_energy_with_the_by_product_in_the_gas_eV": 0.6}, "notes_on_the_results": {"doubts": ["Its saddle wasn't followed down to the reactants and the products."]}}]}}, "precursor_on_a_layer_with_one_molecule_missing": {"TiN(100)": {"note": "These take the layer as given, though r²SCAN+rVV10 doesn't show it to stay at 350 °C.", "cell": "1.78 nm², with 187 atoms in the slab and its layer, 2×2 k-points and a cutoff of 540 eV", "not_searched": ["No further reaction was searched, since in the learned potential the precursor reacts freely with the face itself."], "whole_molecule": {"held_by": "bonding of its C to the face's Ti and bonding of its O to the face's Ti", "shortest_distances_Å": {"its O to the face's Ti": 2.12, "its C to the face's Ti": 2.11}, "height_of_its_Mo_above_the_undisturbed_layer's_highest_heavy_atom_Å": 0.6, "bader_charge_of_the_bound_molecule_e": -1.41, "binding_energy_eV": {"r²SCAN+rVV10": -1.81, "rev-vdW-DF2": -1.25, "optB88-vdW": -1.55, "spread": "0.56 eV (31%)"}, "vibrations": "estimated", "desorption": {"log10_prefactor_per_second_at_250_C": 18.7, "log10_rate_constant_per_second": {"r²SCAN+rVV10": [-1.8, 2.1, 4.8], "rev-vdW-DF2": [4.8, 7.5, 9.3], "optB88-vdW": [1.3, 4.6, 6.9], "spread": [6.6, 5.4, 4.5]}}}}, "Al₂O₃": {"note": "These take the layer as given, though r²SCAN+rVV10 doesn't show it to stay at 250 or 350 °C.", "cell": "1.11 nm², with 128 atoms in the slab and its layer, 1×1 k-points and a cutoff of 540 eV", "whole_molecule": {"held_by": "hydrogen bonding of its O to the face's H", "shortest_distances_Å": {"its O to the face's H": 2.24}, "height_of_its_Mo_above_the_undisturbed_layer's_highest_heavy_atom_Å": 0.3, "bader_charge_of_the_bound_molecule_e": -0.04, "binding_energy_eV": {"r²SCAN+rVV10": -0.79, "rev-vdW-DF2": -0.63, "optB88-vdW": -0.93, "HSE06-D3(BJ)": -0.86, "ωB97M-V": -0.84, "spread": "0.30 eV (38%)"}, "vibrations": "estimated", "desorption": {"log10_prefactor_per_second_at_250_C": 16.4, "log10_rate_constant_per_second": {"r²SCAN+rVV10": [8.4, 9.9, 10.9], "rev-vdW-DF2": [11.4, 12.2], "optB88-vdW": [6.7, 8.6, 9.8], "HSE06-D3(BJ)": [7.4, 9.2, 10.3], "ωB97M-V": [7.8, 9.5, 10.6]}}}, "fastest_reaction_by_r²SCAN+rVV10_at_250_C": {"equation": "Mo(CO)₆ → Mo(CO)₅* + CO", "doubts": ["Some of these results are doubtful; see the notes after them."], "sort": "loss of its CO to the gas", "lengths_at_its_top_Å": {"Mo–C, parting": 2.62, "Mo–O, forming": 2.66}, "reaction_energy_with_the_by_product_in_the_gas_eV": {"r²SCAN+rVV10": -0.17, "rev-vdW-DF2": 0.06, "optB88-vdW": -0.22, "HSE06-D3(BJ)": -0.23, "ωB97M-V": -0.29, "spread": "0.35 eV (206%)"}, "desorption_barrier_of_the_by_product_eV": {"r²SCAN+rVV10": 0.24, "rev-vdW-DF2": 0.2, "optB88-vdW": 0.28, "HSE06-D3(BJ)": 0.24, "ωB97M-V": 0.22, "spread": "0.08 eV (33%)"}, "vibrations": "calculated and estimated", "log10_prefactor_per_second_at_250_C": 12.1, "notes_on_the_results": {"doubts": ["Its saddle wasn't followed down to the reactants and the products.", "Other bonds changed too, or an inhibitor was pushed up, and the energies include that."]}}, "other_reactions": [{"equation": "[C₄H₁₂NSi]* + Mo(CO)₆ → [C₄H₁₂NSi]Mo(CO)₅* + CO, where the inhibitor's group is in square brackets", "r²SCAN+rVV10": {"reaction_energy_with_the_by_product_in_the_gas_eV": 0.25}}]}}, "comparison": {"about": "These are calculated steps on ideal slabs, and no forecast of whether or where a film grows, even where the methods agree. A rule that we built on such steps called 22 of 50 published cases of selective deposition rightly (44%), where always saying “no selectivity” gets 25. What follows comes from the same states as the rates above. The precursor's uptake is how often an empty site gains it for at least a second. Where the bound molecule stays that long, every collision is assumed to count, less any that a calculated saddle before that state turns back. Otherwise it's the collisions times the chance of its likeliest reaction that leaves its central atom there. It has a range where a product can fall back or carry that atom off, or where the whole molecule, if it ignored its neighbours, would fill most sites but leaves within a second, as the further step that uses that state up takes a second or no time. Where r²SCAN+rVV10 has a by-product leave within that second, its calculated exit is the further step, and gives no range. By our own criterion the inhibitor stays where a lone molecule takes the layer's form within 100 s at 100 Pa, and then can't return to the gas within a second. A form that loses an H to a metal, or an acidic one to a bare metallic nitride's N or a metal's adsorbed O (whose hop to the metal is assumed), stays instead unless it's over 0.2 eV uphill in free energy, with that H adsorbed or gone as H₂ at 0.1 Pa, and always where we lack the H's energy. The layer is then taken to be complete, unless heat removes one of its molecules, or takes one over the top of a scission on a metal (other than a β hydrogen's), within a second, which may only thin it, and the precursor then has no rate. Nor has it where a form that wouldn't last crosses such a top, or loses one of two fragments other than H, sooner than it returns to the gas. Otherwise, where no form stays the surface is taken to be clean, though a few molecules may still break there, and where only another form does, whose layer wasn't calculated, the precursor has no rate. A layer is full by our own cut-off on what a further molecule gains, and a missing molecule's site is as it was before the inhibitor came. Further bonds, cross-links and reactions of a molecule's leftover ligands are left out, and only a few sorts of loss were searched. A form that has given off a by-product is assumed not to return, though on a hydroxylated oxide it might, by taking a neighbouring OH's proton.", "the_inhibitor's_fate": {"TiN(100)": {"note": "These leave out a possible way of decomposing, which wasn't searched.", "r²SCAN+rVV10": ["stays", "stays", "doesn't stay"], "rev-vdW-DF2": ["reacts too slowly to stay", "doesn't stay", "doesn't stay"], "optB88-vdW": ["stays", "stays", "doesn't stay"]}, "Al₂O₃": {"r²SCAN+rVV10": ["stays", "thins or decomposes", "thins or decomposes"], "rev-vdW-DF2": ["thins or decomposes", "thins or decomposes", "thins or decomposes"], "optB88-vdW": ["stays", "thins or decomposes", "thins or decomposes"], "HSE06-D3(BJ)": ["stays", "thins or decomposes", "thins or decomposes"], "ωB97M-V": ["stays", "thins or decomposes", "thins or decomposes"]}}, "at_250_C": {"the inhibitor": "By r²SCAN+rVV10, on TiN(100) the inhibitor stays, and on Al₂O₃ it thins or decomposes. On TiN(100) the layer may decompose far sooner than calculated, by a scission that wasn't searched. On TiN(100) each of its molecules keeps a reactive group on its Si, whose further reactions are left out. On Al₂O₃ heat removes a better-held molecule of the layer in about 10^-3 s (C₄H₁₂NOSi* + H* → C₄H₁₃NOSi, +1.8 eV). What that leaves can differ from the calculated gap. By rev-vdW-DF2, on TiN(100) it doesn't stay."}}, "run_times": {"about": "Measured hours of all the calculations that this pair draws on, most of which other records share. A card is a GPU.", "programs": ["dft", "dft", "PET-MAD-S 1.6.0", "dft-python", "simple-dftd3 1.7"], "r²SCAN+rVV10": {"core_hours": 2144.82}, "rev-vdW-DF2": {"core_hours": 164.58}, "optB88-vdW": {"core_hours": 185.63}, "HSE06-D3(BJ)": {"core_hours": 1.08, "card_hours": 0.21}, "ωB97M-V": {"core_hours": 2.57, "card_hours": 0.38}, "searches, and other runs": {"core_hours": 690.96, "card_hours": 0.26}}}